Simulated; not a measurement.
{"material": "Pd(001) on La₂SiO₅(−101) (X1 oxyorthosilicate structure)", "family": "metal films on oxides and halides", "design": {"metal": "Pd(001)", "substrate": "La2SiO5(-101)"}, "interface": "Pd(001) on La₂SiO₅(−101) (X1 oxyorthosilicate structure)", "metal_structure": "fcc", "model": "A clean film on a clean face, at 0 K. It is strained to a common cell with at least six of its atoms to a layer, and never to a smaller one or a multiple of that, even where the two lattices match, so it usually meets the face at many different sites. The work of adhesion is the work to part them, or twice the metal's surface energy if that is less. The contact angle follows from it by the Young–Dupré equation.", "method": "r²SCAN+rVV10 with PAW at 450 eV, in the DFT code. The learned potential PET-MAD searched for the face's reconstruction and the film's placing, and DFT relaxed the lowest that it found, with the ceramic's lower half held and the film's outer layers rigid. There is no dipole correction. Each material's crystal and surface energy, and an insulator's band edges, were calculated once beforehand, and aren't among this design's timed runs.", "check_against_measurements": {"summary": "The work of adhesion was compared with published wetting, mostly read at second hand (Harding 1970, Ogino 1973, Li 1992, Gladkikh 2015, and others). Nearly all is of liquid drops, whose works were divided by 0.78, the median ratio of the liquids' measured tensions to the calculated surface energies. On 46 pairs, changes were 0.73 J/m² off, against 0.84 for predicting none, but changes of substrate alone were no better than predicting none, and Fe, Co and Ni on silica came out about 1 J/m² too low. So the least change is supported only for a change of metal. A single contact angle, fitted to all pairs, does better, at 0.60. Pairs that reacted in the laboratory were left out, though some are allowed here, such as Ti on MgO. The angle was not scored, and the height and the barrier are unchecked. Three pairs that were found later, on Y₂O₃ and BaTiO₃, were missed by 0.4 to 0.6 J/m², and leave those figures nearly as they are. Only 16 of the listed crystals were compared, so the rest are unchecked, as are films of Sb, Bi and compounds.", "properties": {"work of adhesion": {"bar": "missed, with an error in a change of 0.73 J/m² where at most 0.45 was allowed, and 73% of signs right where 80% were needed", "least_change_taken_as_resolved": "0.8 J/m²"}}, "failed": {"a work of adhesion's change between two substrates": "an error in a change of 0.68 J/m², against a bar of 0.45 and 0.60 for predicting no change"}}, "work_of_adhesion_J_per_m2": 1.18, "work_to_part_J_per_m2": 1.18, "work_to_part_before_sides_relax_J_per_m2": 1.35, "work_to_part_by_PET_MAD_J_per_m2": 0.75, "given_back_as_sides_relax_J_per_m2": {"film": 0.05, "ceramic": 0.11}, "contact_angle_degrees": 116, "metal_surface_energy_J_per_m2": 2.1, "ceramic_surface_energy_mean_of_both_faces_J_per_m2": 0.92, "first_layer_above_highest_ceramic_atom_angstrom": 1.7, "first_layer_to_nearest_ceramic_atom": {"Pd–O": {"least_angstrom": 2.12, "mean_angstrom": 2.69, "film_atoms": 20, "film_atoms_near_the_least": 10, "near_means_within_angstrom": 0.35}, "Pd–La": {"least_angstrom": 2.79, "mean_angstrom": 3.36, "film_atoms": 20, "film_atoms_near_the_least": 4, "near_means_within_angstrom": 0.35}, "Pd–Si": {"least_angstrom": 3.03, "mean_angstrom": 3.81, "film_atoms": 20, "film_atoms_near_the_least": 4, "near_means_within_angstrom": 0.35}}, "in_the_top_angstrom_of_a_cell_of_the_bare_face": "5 O and 2 La", "area_angstrom2": 144.9, "film_principal_strains": [-0.0025, -0.0412], "angle_as_laid_between_film_shortest_in_plane_bond_and_face_shortest_repeat_degrees": 46.1, "k_mesh": [4, 2, 1], "electron_barrier_with_HSE06_edges_eV": 3.33, "ceramic_HSE06_gap_on_its_mesh_eV": 6.28, "barrier_range_over_the_middle_atoms_eV": 0.36, "barrier_definition": "The bulk's HSE06 conduction edge, lined up on the electrostatic potential at the slab's middle atoms, less the slab's r²SCAN+rVV10 Fermi level. The range is the span of those atoms' line-ups. That span is between single sites of a thin, relaxed slab, and isn't the mean's error. In 173 test designs the innermost atoms alone moved the mean by at most about 0.25 eV.", "bulk_HSE06_and_r2SCAN_edges_seconds_on_16_CPUs": 377, "crystals": ["La₂SiO₅ is indexed in P21/c, with a = 9.288 Å, b = 7.463 Å, c = 7.031 Å, β = 108.5°, as DFT relaxed it. It started from the Materials Project's entry mp-5152, which PET-MAD relaxed first."], "structure_relaxed_by_PET_MAD": {"cell_angstrom": [[0.0, 7.463, 0.0], [-19.409, 0.0, 0.0], [0.0, 0.0, 30.556]], "elements": ["O", "O", "O", "O", "O", "O", "O", "O", "O", "O", "La", "La", "La", "La", "Si", "Si", "Si", "Si", "La", "La", "La", "La", "O", "O", "O", "O", "O", "O", "O", "O", "O", "O", "O", "O", "O", "O", "O", "O", "O", "O", "O", "O", "La", "La", "La", "La", "Si", "Si", "Si", "Si", "La", "La", "La", "La", "O", "O", "O", "O", "O", "O", "O", "O", "O", "O", "O", "O", "O", "O", "O", "O", "O", "O", "O", "O", "La", "La", "La", "La", "Si", "Si", "Si", "Si", "La", "La", "La", "La", "O", "O", "O", "O", "O", "O", "O", "O", "O", "O", "O", "O", "O", "O", "O", "O", "O", "O", "O", "O", "La", "La", "La", "La", "Si", "Si", "Si", "Si", "La", "La", "La", "La", "O", "O", "O", "O", "O", "O", "O", "O", "O", "O", "Pd", "Pd", "Pd", "Pd", "Pd", "Pd", "Pd", "Pd", "Pd", "Pd", "Pd", "Pd", "Pd", "Pd", "Pd", "Pd", "Pd", "Pd", "Pd", "Pd", "Pd", "Pd", "Pd", "Pd", "Pd", "Pd", "Pd", "Pd", "Pd", "Pd", "Pd", "Pd", "Pd", "Pd", "Pd", "Pd", "Pd", "Pd", "Pd", "Pd", "Pd", "Pd", "Pd", "Pd", "Pd", "Pd", "Pd", "Pd", "Pd", "Pd", "Pd", "Pd", "Pd", "Pd", "Pd", "Pd", "Pd", "Pd", "Pd", "Pd", "Pd", "Pd", "Pd", "Pd", "Pd", "Pd", "Pd", "Pd", "Pd", "Pd", "Pd", "Pd", "Pd", "Pd", "Pd", "Pd", "Pd", "Pd", "Pd", "Pd"], "positions_angstrom": [[-1.15, 0.616, 5.5], [-10.854, 0.616, 5.5], [-4.599, 3.894, 5.762], [-14.304, 3.894, 5.762], [-7.136, 2.738, 5.928], [-16.841, 2.738, 5.928], [-2.465, 5.598, 6.047], [-12.169, 5.598, 6.047], [-7.154, 6.542, 6.165], [-16.858, 6.542, 6.165], [-2.511, 2.685, 6.361], [-12.216, 2.685, 6.361], [-8.574, 0.905, 6.425], [-18.278, 0.905, 6.425], [-1.699, 6.926, 6.542], [-11.404, 6.926, 6.542], [-5.698, 3.066, 6.633], [-15.403, 3.066, 6.633], [-8.412, 4.7, 6.858], [-18.116, 4.7, 6.858], [-4.842, 6.151, 6.825], [-14.547, 6.151, 6.825], [-0.263, 2.878, 7.126], [-9.968, 2.878, 7.126], [-4.922, 1.775, 7.206], [-14.626, 1.775, 7.206], [-0.341, 6.518, 7.402], [-10.046, 6.518, 7.402], [-2.771, 0.322, 7.454], [-12.476, 0.322, 7.454], [-6.142, 4.211, 7.765], [-15.847, 4.211, 7.765], [-2.663, 3.203, 8.635], [-12.368, 3.203, 8.635], [-6.057, 7.144, 8.937], [-15.762, 7.144, 8.937], [-8.469, 0.986, 8.927], [-18.174, 0.986, 8.927], [-3.936, 5.603, 9.116], [-13.64, 5.603, 9.116], [-8.627, 4.664, 9.195], [-18.332, 4.664, 9.195], [-3.975, 1.092, 9.443], [-13.679, 1.092, 9.443], [-0.358, 2.798, 9.576], [-10.063, 2.798, 9.576], [-3.194, 4.318, 9.734], [-12.899, 4.318, 9.734], [-7.126, 0.577, 9.789], [-16.83, 0.577, 9.789], [-0.274, 6.537, 9.946], [-9.979, 6.537, 9.946], [-6.35, 4.889, 10.086], [-16.055, 4.889, 10.086], [-1.666, 0.945, 10.34], [-11.371, 0.945, 10.34], [-6.379, 1.868, 10.385], [-16.083, 1.868, 10.385], [-1.83, 4.703, 10.556], [-11.535, 4.703, 10.556], [-4.241, 3.455, 10.637], [-13.946, 3.455, 10.637], [-7.688, 6.955, 10.896], [-17.392, 6.955, 10.896], [-4.107, 0.517, 11.846], [-13.829, 0.522, 11.825], [-7.556, 4.003, 12.082], [-17.271, 4.024, 12.112], [-0.266, 2.777, 12.176], [-9.949, 2.734, 12.134], [-5.404, 5.611, 12.326], [-15.151, 5.638, 12.328], [-0.427, 6.531, 12.402], [-10.135, 6.508, 12.362], [-5.426, 2.582, 12.68], [-15.159, 2.584, 12.692], [-1.826, 0.955, 12.798], [-11.537, 0.936, 12.764], [-4.66, 6.888, 12.955], [-14.375, 6.901, 12.938], [-8.606, 3.134, 12.983], [-18.32, 3.161, 13.021], [-1.761, 4.679, 13.192], [-11.461, 4.649, 13.142], [-7.855, 6.349, 13.254], [-17.558, 6.421, 13.3], [-3.155, 2.802, 13.579], [-12.886, 2.784, 13.542], [-7.851, 1.863, 13.608], [-17.577, 1.867, 13.622], [-3.316, 6.496, 13.806], [-13.013, 6.475, 13.744], [-5.72, 0.298, 13.839], [-15.384, 0.328, 13.867], [-9.167, 4.233, 14.065], [-18.867, 4.272, 14.114], [-5.592, 3.193, 14.984], [-15.355, 3.167, 15.03], [-9.022, 7.177, 15.204], [-18.683, 7.253, 15.367], [-1.731, 0.995, 15.345], [-11.436, 0.97, 15.278], [-6.932, 5.59, 15.435], [-16.534, 5.664, 15.422], [-1.873, 4.685, 15.64], [-11.56, 4.618, 15.532], [-6.955, 1.152, 15.934], [-16.576, 1.219, 16.063], [-3.323, 2.796, 16.061], [-12.982, 2.788, 16.004], [-6.138, 4.338, 16.031], [-15.773, 4.401, 16.045], [-0.353, 0.703, 16.182], [-10.102, 0.53, 16.104], [-3.207, 6.56, 16.414], [-12.934, 6.538, 16.276], [-9.345, 4.725, 16.423], [-19.024, 4.746, 16.47], [-4.733, 0.924, 16.724], [-14.286, 0.949, 16.785], [-9.362, 1.796, 16.765], [-19.042, 2.075, 16.654], [-4.768, 4.744, 16.817], [-14.34, 4.737, 16.735], [-7.218, 3.455, 16.888], [-16.824, 3.632, 17.035], [-0.893, 7.126, 17.347], [-10.635, 6.787, 17.084], [-9.313, 4.677, 19.195], [-9.279, 8.554, 18.974], [-11.274, 6.586, 19.081], [-13.204, 4.691, 19.052], [-11.303, 10.312, 19.032], [-13.282, 8.448, 18.826], [-15.16, 6.553, 19.074], [-17.063, 4.668, 18.997], [-15.135, 10.279, 19.123], [-17.066, 8.403, 19.063], [-19.011, 6.534, 19.056], [-20.985, 4.638, 19.084], [-19.041, 10.231, 18.948], [-21.046, 8.468, 19.052], [-22.857, 6.537, 19.209], [-24.819, 4.803, 19.011], [-22.941, 10.33, 19.089], [-24.749, 8.365, 18.8], [-7.415, 6.599, 19.006], [-7.272, 10.318, 18.985], [-7.347, 4.709, 21.08], [-7.337, 8.478, 20.993], [-9.291, 6.642, 21.078], [-11.286, 4.703, 21.092], [-9.314, 10.271, 21.11], [-11.284, 8.451, 21.047], [-13.183, 6.599, 21.049], [-15.122, 4.706, 21.101], [-13.211, 10.257, 21.067], [-15.161, 8.392, 21.088], [-17.13, 6.496, 21.034], [-19.036, 4.626, 21.044], [-17.084, 10.287, 21.086], [-19.011, 8.429, 21.094], [-20.933, 6.552, 21.115], [-22.92, 4.681, 21.137], [-20.966, 10.256, 21.07], [-22.928, 8.439, 21.11], [-24.877, 6.602, 21.069], [-24.849, 10.287, 21.056], [-9.323, 4.693, 23.11], [-9.323, 8.424, 23.11], [-11.264, 6.559, 23.11], [-13.205, 4.693, 23.11], [-11.264, 10.29, 23.11], [-13.205, 8.424, 23.11], [-15.146, 6.559, 23.11], [-17.087, 4.693, 23.11], [-15.146, 10.29, 23.11], [-17.087, 8.424, 23.11], [-19.028, 6.559, 23.11], [-20.969, 4.693, 23.11], [-19.028, 10.29, 23.11], [-20.969, 8.424, 23.11], [-22.91, 6.559, 23.11], [-24.85, 4.693, 23.11], [-22.91, 10.29, 23.11], [-24.85, 8.424, 23.11], [-7.382, 6.559, 23.11], [-7.382, 10.29, 23.11], [-7.382, 4.693, 25.056], [-7.382, 8.424, 25.056], [-9.323, 6.559, 25.056], [-11.264, 4.693, 25.056], [-9.323, 10.29, 25.056], [-11.264, 8.424, 25.056], [-13.205, 6.559, 25.056], [-15.146, 4.693, 25.056], [-13.205, 10.29, 25.056], [-15.146, 8.424, 25.056], [-17.087, 6.559, 25.056], [-19.028, 4.693, 25.056], [-17.087, 10.29, 25.056], [-19.028, 8.424, 25.056], [-20.969, 6.559, 25.056], [-22.91, 4.693, 25.056], [-20.969, 10.29, 25.056], [-22.91, 8.424, 25.056], [-24.85, 6.559, 25.056], [-24.85, 10.29, 25.056]]}, "structure_relaxed_by_DFT": {"cell_angstrom": [[0.0, 7.463, 0.0], [-19.409, 0.0, 0.0], [0.0, 0.0, 30.556]], "elements": ["O", "O", "O", "O", "O", "O", "O", "O", "O", "O", "La", "La", "La", "La", "Si", "Si", "Si", "Si", "La", "La", "La", "La", "O", "O", "O", "O", "O", "O", "O", "O", "O", "O", "O", "O", "O", "O", "O", "O", "O", "O", "O", "O", "La", "La", "La", "La", "Si", "Si", "Si", "Si", "La", "La", "La", "La", "O", "O", "O", "O", "O", "O", "O", "O", "O", "O", "O", "O", "O", "O", "O", "O", "O", "O", "O", "O", "La", "La", "La", "La", "Si", "Si", "Si", "Si", "La", "La", "La", "La", "O", "O", "O", "O", "O", "O", "O", "O", "O", "O", "O", "O", "O", "O", "O", "O", "O", "O", "O", "O", "La", "La", "La", "La", "Si", "Si", "Si", "Si", "La", "La", "La", "La", "O", "O", "O", "O", "O", "O", "O", "O", "O", "O", "Pd", "Pd", "Pd", "Pd", "Pd", "Pd", "Pd", "Pd", "Pd", "Pd", "Pd", "Pd", "Pd", "Pd", "Pd", "Pd", "Pd", "Pd", "Pd", "Pd", "Pd", "Pd", "Pd", "Pd", "Pd", "Pd", "Pd", "Pd", "Pd", "Pd", "Pd", "Pd", "Pd", "Pd", "Pd", "Pd", "Pd", "Pd", "Pd", "Pd", "Pd", "Pd", "Pd", "Pd", "Pd", "Pd", "Pd", "Pd", "Pd", "Pd", "Pd", "Pd", "Pd", "Pd", "Pd", "Pd", "Pd", "Pd", "Pd", "Pd", "Pd", "Pd", "Pd", "Pd", "Pd", "Pd", "Pd", "Pd", "Pd", "Pd", "Pd", "Pd", "Pd", "Pd", "Pd", "Pd", "Pd", "Pd", "Pd", "Pd"], "positions_angstrom": [[-1.15, 0.616, 5.5], [-10.854, 0.616, 5.5], [-4.599, 3.894, 5.762], [-14.304, 3.894, 5.762], [-7.136, 2.738, 5.928], [-16.841, 2.738, 5.928], [-2.465, 5.598, 6.047], [-12.169, 5.598, 6.047], [-7.154, 6.542, 6.165], [-16.858, 6.542, 6.165], [-2.511, 2.685, 6.361], [-12.216, 2.685, 6.361], [-8.574, 0.905, 6.425], [-18.278, 0.905, 6.425], [-1.699, 6.926, 6.542], [-11.404, 6.926, 6.542], [-5.698, 3.066, 6.633], [-15.403, 3.066, 6.633], [-8.412, 4.7, 6.858], [-18.116, 4.7, 6.858], [-4.842, 6.151, 6.825], [-14.547, 6.151, 6.825], [-0.263, 2.878, 7.126], [-9.968, 2.878, 7.126], [-4.922, 1.775, 7.206], [-14.626, 1.775, 7.206], [-0.341, 6.518, 7.402], [-10.046, 6.518, 7.402], [-2.771, 0.322, 7.454], [-12.476, 0.322, 7.454], [-6.142, 4.211, 7.765], [-15.847, 4.211, 7.765], [-2.663, 3.203, 8.635], [-12.368, 3.203, 8.635], [-6.057, 7.144, 8.937], [-15.762, 7.144, 8.937], [-8.469, 0.986, 8.927], [-18.174, 0.986, 8.927], [-3.936, 5.603, 9.116], [-13.64, 5.603, 9.116], [-8.627, 4.664, 9.195], [-18.332, 4.664, 9.195], [-3.975, 1.092, 9.443], [-13.679, 1.092, 9.443], [-0.358, 2.798, 9.576], [-10.063, 2.798, 9.576], [-3.194, 4.318, 9.734], [-12.899, 4.318, 9.734], [-7.126, 0.577, 9.789], [-16.83, 0.577, 9.789], [-0.274, 6.537, 9.946], [-9.979, 6.537, 9.946], [-6.35, 4.889, 10.086], [-16.055, 4.889, 10.086], [-1.666, 0.945, 10.34], [-11.371, 0.945, 10.34], [-6.379, 1.868, 10.385], [-16.083, 1.868, 10.385], [-1.83, 4.703, 10.556], [-11.535, 4.703, 10.556], [-4.241, 3.455, 10.637], [-13.946, 3.455, 10.637], [-7.688, 6.955, 10.896], [-17.392, 6.955, 10.896], [-4.104, 0.497, 11.853], [-13.832, 0.51, 11.838], [-7.543, 3.996, 12.09], [-17.252, 4.013, 12.112], [-0.25, 2.758, 12.18], [-9.942, 2.722, 12.14], [-5.416, 5.593, 12.358], [-15.16, 5.623, 12.363], [-0.42, 6.537, 12.407], [-10.133, 6.513, 12.368], [-5.426, 2.566, 12.656], [-15.149, 2.569, 12.672], [-1.831, 0.947, 12.767], [-11.537, 0.926, 12.742], [-4.656, 6.871, 12.964], [-14.367, 6.886, 12.952], [-8.594, 3.122, 12.984], [-18.298, 3.145, 13.015], [-1.731, 4.67, 13.159], [-11.435, 4.638, 13.115], [-7.837, 6.332, 13.236], [-17.539, 6.4, 13.278], [-3.142, 2.814, 13.575], [-12.874, 2.792, 13.552], [-7.83, 1.856, 13.612], [-17.54, 1.862, 13.626], [-3.307, 6.478, 13.819], [-12.996, 6.457, 13.75], [-5.707, 0.292, 13.853], [-15.366, 0.312, 13.899], [-9.155, 4.226, 14.069], [-18.844, 4.265, 14.104], [-5.578, 3.192, 14.979], [-15.326, 3.176, 15.038], [-8.996, 7.183, 15.203], [-18.656, 7.265, 15.357], [-1.709, 1.01, 15.313], [-11.416, 0.984, 15.266], [-6.928, 5.595, 15.448], [-16.56, 5.639, 15.463], [-1.835, 4.682, 15.629], [-11.54, 4.611, 15.534], [-6.924, 1.158, 15.906], [-16.549, 1.216, 16.032], [-3.304, 2.816, 16.007], [-12.97, 2.802, 15.962], [-6.119, 4.339, 16.021], [-15.759, 4.391, 16.064], [-0.331, 0.724, 16.151], [-10.078, 0.542, 16.088], [-3.169, 6.574, 16.368], [-12.901, 6.546, 16.241], [-9.316, 4.746, 16.4], [-18.98, 4.767, 16.43], [-4.703, 0.923, 16.724], [-14.255, 0.94, 16.772], [-9.338, 1.805, 16.764], [-19.025, 2.1, 16.634], [-4.743, 4.758, 16.802], [-14.324, 4.759, 16.752], [-7.194, 3.454, 16.894], [-16.784, 3.598, 17.066], [-0.881, 7.153, 17.321], [-10.626, 6.81, 17.081], [-9.314, 4.676, 19.187], [-9.277, 8.521, 18.961], [-11.291, 6.555, 19.072], [-13.246, 4.666, 18.989], [-11.296, 10.313, 19.016], [-13.272, 8.443, 18.84], [-15.185, 6.555, 19.055], [-17.096, 4.675, 19.01], [-15.183, 10.243, 19.078], [-17.1, 8.382, 19.058], [-19.026, 6.52, 19.038], [-21.0, 4.626, 19.041], [-19.063, 10.208, 18.905], [-21.069, 8.452, 19.01], [-22.871, 6.526, 19.207], [-24.809, 4.78, 18.985], [-22.943, 10.305, 19.088], [-24.767, 8.356, 18.803], [-7.41, 6.579, 19.012], [-7.282, 10.312, 18.975], [-7.349, 4.697, 21.048], [-7.354, 8.456, 20.976], [-9.32, 6.62, 21.05], [-11.307, 4.688, 21.057], [-9.316, 10.261, 21.072], [-11.299, 8.443, 21.004], [-13.203, 6.574, 21.014], [-15.147, 4.686, 21.056], [-13.223, 10.266, 21.03], [-15.152, 8.4, 21.058], [-17.126, 6.509, 21.031], [-19.036, 4.633, 21.011], [-17.111, 10.271, 21.048], [-19.04, 8.42, 21.055], [-20.944, 6.537, 21.071], [-22.925, 4.662, 21.103], [-20.96, 10.254, 21.04], [-22.929, 8.434, 21.077], [-24.881, 6.586, 21.046], [-24.865, 10.275, 21.026], [-9.33, 4.684, 23.054], [-9.33, 8.416, 23.054], [-11.271, 6.55, 23.054], [-13.212, 4.684, 23.054], [-11.271, 10.282, 23.054], [-13.212, 8.416, 23.054], [-15.152, 6.55, 23.054], [-17.093, 4.684, 23.054], [-15.152, 10.282, 23.054], [-17.093, 8.416, 23.054], [-19.034, 6.55, 23.054], [-20.975, 4.684, 23.054], [-19.034, 10.282, 23.054], [-20.975, 8.416, 23.054], [-22.916, 6.55, 23.054], [-24.857, 4.684, 23.054], [-22.916, 10.282, 23.054], [-24.857, 8.416, 23.054], [-7.389, 6.55, 23.054], [-7.389, 10.282, 23.054], [-7.389, 4.684, 25.0], [-7.389, 8.416, 25.0], [-9.33, 6.55, 25.0], [-11.271, 4.684, 25.0], [-9.33, 10.282, 25.0], [-11.271, 8.416, 25.0], [-13.212, 6.55, 25.0], [-15.152, 4.684, 25.0], [-13.212, 10.282, 25.0], [-15.152, 8.416, 25.0], [-17.093, 6.55, 25.0], [-19.034, 4.684, 25.0], [-17.093, 10.282, 25.0], [-19.034, 8.416, 25.0], [-20.975, 6.55, 25.0], [-22.916, 4.684, 25.0], [-20.975, 10.282, 25.0], [-22.916, 8.416, 25.0], [-24.857, 6.55, 25.0], [-24.857, 10.282, 25.0]]}, "run_times": ["search of a film's placings with PET-MAD (208 atoms): 262 s on 16 vCPUs (AMD EPYC).", "r²SCAN+rVV10 relaxation of a slab (208 atoms): 688 s on 60 vCPUs (Intel Xeon).", "r²SCAN+rVV10 relaxation of a slab, 4 runs (80 to 128 atoms): 119 to 1,244 s each on 16 vCPUs (AMD EPYC, Intel Xeon).", "r²SCAN+rVV10 levels of a slab (208 atoms): 139 s on 60 vCPUs (AMD EPYC)."]}